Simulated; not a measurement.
{"formula": "Ba2Sr4Pd", "space_group": "P2/m", "property": "electric field gradients and quadrupole couplings", "method": {"name": "r²SCAN", "program": "our DFT code", "known_error": "In our tests on 74 crystals, none a known magnet or with a U, 83 quadrupole couplings lay typically 10% from the measured ones, but small ones can be far off, and in four salts with nearly degenerate d orbitals Fe's Mössbauer splittings were mostly 1.6 to 3 times too large."}, "notes": ["The gradients are for atoms at rest. Vzz is the tensor's principal value of largest size. A coupling is the size of eQVzz/h, for the isotope's tabulated quadrupole moment Q (Stone, IAEA, INDC(NDS)-0833, 2021). A site's number counts its element's sites in the structure's order.", "The gradient at Pd is what is left of large parts that cancel. In our repeats of gradients over 0.3 × 10²¹ V/m² that passed our other checks, our DFT code's and VASP's sizes differed by over a quarter at 3 of 36 sites of Pd and 12 of 55 of Pt.", "The remaining notes are on the crystal's structure and ground state.", "r²SCAN can give a metal moments that are too large, or that the real one lacks, and can choose the wrong order."], "caution": "Some of these results are doubtful; see the notes after them.", "values": {"sites": {"Ba": {"Vzz_1e21_V_per_m2": 4.87, "asymmetry": 0.8, "Vzz_axis": "along a (towards a neighbouring Ba)", "isotope": "137Ba", "quadrupole_coupling_size_MHz": 27.8, "highest_NQR_line_MHz": 15.3}, "Sr1": {"Vzz_1e21_V_per_m2": 3.9, "asymmetry": 0.06, "isotope": "87Sr", "quadrupole_coupling_size_MHz": 28.8, "highest_NQR_line_MHz": 4.79}, "Sr2": {"Vzz_1e21_V_per_m2": -3.08, "asymmetry": 0.44, "isotope": "87Sr", "quadrupole_coupling_size_MHz": 22.7, "highest_NQR_line_MHz": 3.72}, "Pd": {"Vzz_1e21_V_per_m2": 2.24, "asymmetry": 0.96, "isotope": "105Pd", "quadrupole_coupling_size_MHz": 35.8, "highest_NQR_line_MHz": 9.54}}}, "structure": {"cell": {"a": 7.858, "b": 4.246, "c": 11.369, "beta": 106.03}, "sites": [["Ba", "2m", 0.2552, 0, 0.5071], ["Sr", "2m", 0.1222, 0, 0.8531], ["Sr", "2n", 0.3688, 0.5, 0.179], ["Pd", "1b", 0, 0.5, 0]], "relaxed_in": "r²SCAN", "starting_structure": "a calculated one from the Alexandria database"}, "ground_state": {"method": "r²SCAN", "program": "our DFT code", "energy_above_hull_meV_per_atom": 59, "magnetic_order": "ferromagnetic", "kind_of_order_is_decided_in_this_method": false}, "notes_on_the_results": {"notes": ["The run for the nuclei lost most of the crystal's weak moments, so its values aren't those of the magnetic state.", "At Sr1, Sr2 and Pd, a coarser mesh of k-points may change the gradient by up to a quarter, or by 0.04 × 10²¹ V/m² where it is small.", "Where the asymmetry is near 1, Vzz's sign and axis say little.", "The remaining notes are on the crystal's structure and ground state.", "The magnetic order is undecided, since a rougher run with opposed spins, which are slight within the atomic spheres, ended near or below parallel spins and wasn't followed up."]}, "run_times": {"this_property": ["Our DFT code, r²SCAN single point with electric field gradients, 2 runs (7 atoms, spin-polarised): 4.0 min (540 k-points) and 9.8 min (1,080 k-points) on 16 vCPUs."]}}